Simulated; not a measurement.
{"formula": "Al2O3", "space_group": "Pna2_1", "property": "Pockels effect", "method": {"name": "r²SCAN perturbation theory for χ⁽²⁾, the Raman tensors, the Born charges and the vibrations at Γ, in a clamped cell at 0 K and at low optical frequency", "program": "The DFT code for χ⁽²⁾, the Raman tensors and the refractive indices for the vibrations, the Born charges and the clamped permittivity for the crystal's structure, with our own scripts for combining those by Veithen, Gonze and Ghosez's formula", "known_error": "In our tests on ten bulk crystals with gaps over 1.5 eV in r²SCAN, a main entry was typically 16% from the measured one and 0.6 to 1.3 times it, but three or four times off against films of AlN and GaN, and other entries were rougher."}, "notes": ["r is in Voigt's notation, with x, y and z along a, b and c. Symmetry gives the entries that aren't listed, and all change sign in the inverted crystal.", "Each largest value is over all polarisations of the light and directions of the field. The field's sense, which isn't given, is the one that makes r positive, and its parts' signs follow that.", "A field E changes the refractive index n by −n³rE/2.", "The remaining notes are on the crystal's structure and ground state.", "A real form can lie above another if it is made at high pressure or temperature. DFT can also misrank two forms, as r²SCAN puts rutile above anatase, and hcp Co above bcc.", "The gap in r²SCAN is typically 20 to 30% too narrow, by our tests."], "structure": {"cell": {"a": 4.837, "b": 8.312, "c": 8.937}, "sites": [["Al", "4a", 0.1732, 0.0305, 0], ["Al", "4a", 0.1837, 0.66, 0.0098], ["Al", "4a", 0.1861, 0.346, 0.7881], ["Al", "4a", 0.177, 0.3476, 0.2007], ["O", "4a", 0.0204, 0.8243, 0.1288], ["O", "4a", 0.0216, 0.4881, 0.6353], ["O", "4a", 0.0186, 0.1685, 0.1411], ["O", "4a", 0.1567, 0.6686, 0.3742], ["O", "4a", 0.157, 0.999, 0.4054], ["O", "4a", 0.1567, 0.3388, 0.3997]], "relaxed_in": "r²SCAN", "starting_structure": "a measured one from the Crystallography Open Database"}, "values": {"largest_r_pm_per_V": 0.33, "largest_n3r_pm_per_V": 1.76, "largest_n3r_over_the_permittivity_along_the_field_pm_per_V": 0.15, "of_the_largest_r": {"light_polarised": "along c", "field": "along c", "electrons_part_pm_per_V": 0.07, "ions_part_pm_per_V": 0.26, "clamped_permittivity_along_the_field": 11.5, "vibrations_that_give_most": [{"frequency_cm-1": 313, "part_pm_per_V": 0.1, "kinetic_energy": "55% on O and 45% on Al"}, {"frequency_cm-1": 292, "part_pm_per_V": 0.1, "kinetic_energy": "54% on Al and 46% on O"}, {"frequency_cm-1": 330, "part_pm_per_V": -0.09, "kinetic_energy": "75% on O and 25% on Al"}]}, "r_pm_per_V": {"r33": 0.33, "r23": 0.18, "r13": -0.09, "r51": 0.05, "r42": 0.02}, "electrons_parts_pm_per_V": {"r33": 0.07, "r23": -0.04, "r13": -0.04, "r51": -0.04, "r42": -0.05}, "ions_parts_pm_per_V": {"r33": 0.26, "r23": 0.23, "r13": -0.05, "r51": 0.08, "r42": 0.06}, "refractive_indices_for_light_polarised": {"along a": 1.756, "along b": 1.751, "along c": 1.744}}, "measured": ["Measured on Al2O3 (corundum, R-3c): refractive index 1.763 (single crystal, in the basal plane, ruby).", "Measured on Al2O3 (corundum, R-3c): refractive index 1.755 (single crystal, along c, ruby).", "Measured on Al2O3 (R-3c): refractive index 1.75 (in the basal plane, Mueller matrix ellipsometry).", "Measured on Al2O3 (α (corundum), R-3c): refractive index 1.763 (at 589 nm, along c).", "Measured on Al2O3 (sapphire, R-3c): refractive index 1.76 (single crystal, at 1000 nm, in the basal plane).", "Measured on Al2O3 (sapphire, R-3c): refractive index 1.77 (single crystal, at 500 nm, along c)."], "ground_state": {"method": "r²SCAN", "program": "dft", "energy_above_hull_meV_per_atom": 25, "magnetic_order": "none"}, "notes_on_the_results": {"notes": ["The electrons' response keeps r²SCAN's own gap, which is about 6.0 eV on its k-mesh, though a mesh can miss the band edges. The cell is clamped, as above its acoustic resonances, so the part that a piezoelectric strain adds is left out.", "The product n³r is largest for about the same light and field as r.", "The ratio of n³r to the clamped permittivity along the field is largest for about the same light and field as r.", "The structure was relaxed with older ones. The vibrations and the Born charges have the older ones too.", "The remaining notes are on the crystal's structure and ground state.", "The crystal lies 25 meV per atom above another structure of this formula, a measured one (COD 2300448) in space group R-3c."]}, "run_times": {"this_property": ["r²SCAN DFPT Γ-point phonons, permittivity and Born charges with their ground state (40 atoms, 24 k-points, further k-points of its own for the field's response): 94 s on 16 vCPUs (AMD EPYC).", "r²SCAN DFPT Raman tensors and χ⁽²⁾ with their ground state (40 atoms, 16 k-points, further k-points of its own for the field's response): 3.0 min on 16 vCPUs (Intel Xeon).", "Together these used 74 vCPU-minutes."]}}